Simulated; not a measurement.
{"material": "amorphous Si₅₆H₃₄C₁₀ at 2.097 g/cm³", "nominal_atomic_percent": {"C": 10.0, "H": 34.0, "Si": 56.0}, "how_its_cells_were_made": "Learned potentials (NEPs) cooled 6 melts of about 130 atoms (starting temperature 2800 to 3200 K) at 6.1 to 28 K/ps, at the stated density. Of several coolings of each, the amorphous one of lowest energy was annealed by the learned potential PET-MAD. The amorphous ones were 6 from NEP89. VASP, in r²SCAN+rVV10 without spin, then relaxed each glass's atoms at 0 K. Springs hindered gas molecules from forming while it was hot. The density is an input. So fast a quench leaves far more dangling bonds than a real film has, and the composition may really crystallise or unmix.", "caution": "Some of these results are doubtful; see the notes after them.", "remarks": ["Some of these results are doubtful; see the notes after them."], "cell": "Number 5 of 6. One cell's values scatter about the glass's.", "atoms_in_the_cell": {"C": 13, "H": 44, "Si": 73}, "structure": {"method": "A learned potential's quench, last relaxed in r²SCAN+rVV10 by our DFT code.", "cubic_cell_side_angstrom": 12.124, "positions_angstrom": {"C": [[8.09, 11.74, 11.41], [7.97, 6.71, 9.03], [2.25, 1.79, 8.97], [0.81, 10.5, 9.06], [11.13, 0.37, 10.94], [5.57, 0.17, 9.88], [4.83, 11.38, 10.87], [10.55, 5.29, 10.26], [7.72, 8.38, 11.79], [2.23, 0.92, 0.02], [6.83, 9.72, 9.36], [6.25, 8.85, 0.02], [9.8, 9.14, 9.68]], "H": [[12.04, 0.87, 10.61], [7.99, 2.49, 11.11], [10.15, 8.98, 8.66], [5.07, 0.14, 8.91], [10.36, 0.53, 10.19], [2.93, 6.2, 9.39], [1.21, 0.71, 0.33], [5.03, 11.68, 11.91], [2.9, 7.72, 10.59], [6.38, 9.77, 0.6], [10.81, 0.76, 11.9], [5.94, 6.88, 10.81], [7.38, 11.49, 0.07], [1.3, 6.27, 11.44], [2.43, 1.03, 8.21], [9.0, 11.16, 11.57], [2.53, 9.68, 0.03], [10.8, 4.93, 2.97], [3.25, 11.01, 7.92], [2.29, 0.78, 11.07], [3.06, 1.73, 9.69], [0.13, 9.68, 9.3], [0.37, 3.31, 10.26], [6.7, 6.46, 6.64], [8.09, 12.11, 8.64], [11.49, 7.48, 8.75], [11.33, 11.44, 11.02], [10.53, 8.69, 10.36], [6.54, 10.78, 1.84], [9.8, 10.22, 9.86], [8.37, 9.21, 12.11], [1.3, 1.56, 9.45], [2.55, 4.92, 10.91], [2.89, 0.18, 0.48], [0.22, 8.39, 11.27], [5.61, 1.77, 0.04], [1.13, 10.95, 10.0], [0.25, 11.25, 8.5], [5.59, 1.21, 10.2], [2.32, 10.99, 5.91], [10.27, 2.6, 9.72], [3.75, 11.44, 10.74], [8.35, 0.67, 11.55], [11.74, 10.61, 0.58]], "Si": [[8.57, 5.04, 5.46], [6.72, 12.03, 4.56], [11.23, 4.85, 7.13], [5.38, 9.58, 10.59], [5.58, 8.11, 3.58], [3.52, 10.8, 2.8], [5.81, 1.75, 1.52], [11.06, 3.5, 10.6], [3.95, 2.57, 2.59], [7.09, 5.06, 0.66], [10.07, 0.29, 2.82], [1.66, 12.1, 5.18], [3.02, 9.08, 1.31], [5.24, 11.17, 6.18], [6.79, 4.11, 4.34], [1.22, 7.71, 2.06], [8.1, 8.42, 9.92], [8.25, 8.94, 6.28], [4.4, 5.78, 6.5], [5.27, 5.88, 4.39], [10.83, 3.75, 0.8], [4.7, 1.61, 6.39], [7.8, 8.85, 3.97], [10.05, 10.45, 6.03], [9.44, 2.49, 2.21], [2.07, 8.76, 6.09], [5.42, 4.11, 9.7], [11.35, 6.59, 5.57], [8.5, 6.96, 0.66], [3.93, 4.9, 2.82], [5.04, 7.93, 1.18], [2.32, 9.86, 8.2], [11.86, 8.91, 5.39], [11.7, 10.9, 2.03], [10.05, 5.86, 3.87], [4.53, 3.64, 7.59], [6.72, 2.03, 5.43], [2.31, 3.44, 8.1], [0.77, 3.36, 6.39], [10.47, 5.94, 12.04], [1.01, 5.23, 4.96], [3.79, 4.27, 11.38], [10.23, 0.23, 7.46], [1.48, 11.92, 2.89], [0.34, 7.17, 0.01], [9.36, 7.69, 2.71], [5.67, 11.78, 2.51], [7.27, 11.52, 9.73], [11.39, 1.61, 4.34], [2.21, 6.42, 6.5], [2.71, 2.65, 0.59], [4.84, 5.64, 0.83], [7.33, 3.36, 2.18], [6.31, 9.49, 7.56], [4.95, 7.55, 7.91], [8.74, 11.01, 4.12], [3.12, 1.72, 4.62], [9.15, 3.91, 7.46], [11.5, 8.81, 3.06], [1.17, 2.13, 3.2], [8.08, 6.81, 7.13], [1.8, 5.6, 8.68], [7.44, 3.84, 10.81], [11.71, 6.04, 9.02], [3.99, 9.6, 4.79], [9.67, 3.06, 4.51], [3.61, 8.5, 9.55], [0.04, 1.11, 6.41], [8.85, 5.12, 9.49], [1.72, 5.53, 2.79], [6.13, 6.34, 9.43], [8.83, 1.83, 6.42], [0.9, 3.73, 1.54]]}}, "density": {"method": "It's an input.", "g_per_cm3": 2.1}, "pressure": {"method": "The static pressure at that density, in r²SCAN+rVV10 by our DFT code.", "known_error": "It was within 1.5 GPa of VASP's in 19 films. It depends on the quench, and isn't a prediction of a deposited film's stress.", "gpa": 3.1}, "thermal_conductivity": {"method": "Calculated by the harmonic theory of Allen and Feldman, in r²SCAN+rVV10 without spin, by our plane-wave PAW DFT code. That relaxed the cell's atoms again at its volume, to 0.003 eV/Å, and found its force constants by perturbation theory, at 500 eV and the k-point (¼, ¼, ¼). They were interpolated to 4×4×4 wavevectors. The long-ranged forces of the Born charges are left out in this cell, where the filled and empty levels at that k-point, which may be a defect's, lie within 0.5 eV, and the levels there are smeared by 0.05 eV. A mode's diffusivity sums its couplings to the others by the heat flux, and we gave that sum's delta function a Gaussian's standard deviation of 1.2 meV, which is four spacings of the lower half of the modes. The modes have Bose–Einstein statistics, and the structure is frozen at every temperature. Anharmonicity, the long free paths of sound waves, any electrons' heat and a film's interfaces are left out.", "known_error": "It failed its check, and can read far too low. For 17 films of silicon nitride, silicon and carbon at room temperature, it gave a median 0.7 of the measured value, and 0.4 to 1.0 for eight in ten. It told them apart no better than one constant does. Hydrogenated silicon came out at a third of the measured value, and a bulk diamond-like carbon at under a tenth. Three carbon films read 0.8 to 1.5 at room temperature, and 0.4 to 0.9 at 100 K.", "at_300_k_w_per_m_k": 0.549, "along_x_y_and_z_at_300_k_w_per_m_k": [0.603, 0.553, 0.493], "by_temperature_w_per_m_k": {"100 K": 0.34, "150 K": 0.436, "200 K": 0.493, "250 K": 0.527, "300 K": 0.549, "400 K": 0.575, "500 K": 0.588, "600 K": 0.596}}, "notes_on_the_results": {"caution": ["Some or all of this glass's cells have partly unmixed, into domains about as wide as a cell. So the values can depend on the cell's size, and needn't be a uniform glass's."], "remarks": ["The cells together hold free molecules, which a real film might lose: 2 C2H6, 2 C3H8, 6 CH4."]}, "run_times": ["r²SCAN+rVV10 relaxation, perturbation theory and Allen–Feldman sums in our DFT code (130 atoms): 1,434 s on 16 vCPUs (AMD EPYC)."]}